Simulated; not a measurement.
{"formula": "SrCoNiAs2", "space_group": "I-4m2", "property": "plasma frequency and Fermi velocity", "method": {"name": "r²SCAN", "program": "The DFT code and BoltzTraP2 26.3.1", "known_error": "In our tests on 28 metals, its plasma frequencies missed the measured ones by 13% in the median and were mostly too high, most of all in the magnets Fe and FeSn, at 1.7 and 2.6 times the measured."}, "notes": ["BoltzTraP2 interpolated the bands from 210 irreducible k-points. The sums over the Fermi surface are at 300 K, without spin–orbit coupling. The plasma frequency is Drude's, unscreened. All electrons are taken to have one mean free path λ, which isn't calculated. Correlations that make electrons heavier are left out.", "These are the figures of the magnetic order that is given, and can change much with that order.", "The remaining notes are on the crystal's structure and ground state.", "r²SCAN can give a metal moments that are too large, or that the real one lacks, and can choose the wrong order."], "caution": "The crystal's structure or ground state is in some doubt; see the notes after the results.", "values": {"plasma_frequency_eV": 4.19, "rms_fermi_velocity_1e5_m_per_s": 4.85, "resistivity_times_mean_free_path_1e-16_ohm_m2": 14.7, "lowest_plasma_frequency_eV": 3.59, "highest_plasma_frequency_eV": 4.45, "resistivity_times_mean_free_path_along_best_axis_1e-16_ohm_m2": 13.1, "resistivity_times_mean_free_path_along_worst_axis_1e-16_ohm_m2": 19.3, "spin_polarisation_of_current_percent": 37}, "structure": {"cell": {"a": 3.988, "c": 11.492}, "sites": [["Sr", "2a", 0, 0, 0], ["Co", "2c", 0, 0.5, 0.25], ["Ni", "2d", 0, 0.5, 0.75], ["As", "4e", 0, 0, 0.3569]], "relaxed_in": "r²SCAN", "starting_structure": "a calculated one from the Alexandria database"}, "ground_state": {"method": "r²SCAN", "program": "dft", "energy_above_hull_meV_per_atom": 0, "magnetic_order": "ferromagnetic", "kind_of_order_is_decided_in_this_method": false}, "notes_on_the_results": {"notes": ["The plasma frequency is 4.45 eV in the ab plane and 3.59 along c, with a root mean square of 4.19.", "The resistivity times λ is 13.1 × 10⁻¹⁶ Ω m² in the ab plane and 19.3 along c, with a harmonic mean of 14.7.", "The mean plasma frequency is 3.46 eV for the majority spin and 2.35 eV for the minority spin, which add in squares. In these sums the two spins have 0.29 and 0.23 states per eV and atom, with root-mean-square velocities of 5.39 and 4.08 × 10⁵ m/s. With one relaxation time, the current's spin polarisation is 37%, in favour of the majority spin.", "The remaining notes are on the crystal's structure and ground state.", "The magnetic order is undecided, since the lowest states are too close to rank with confidence."]}, "run_times": {"this_property": ["r²SCAN single point with band energies (5 atoms, 1,200 k-points, bands at 87 k-points, spin-polarised): 44 s on 4 vCPUs (AMD EPYC).", "r²SCAN single point with band energies, 2 runs (5 atoms, 1,200 k-points, spin-polarised): 19 s (bands at 210 k-points) and 23 s (bands at 320 k-points) on 16 vCPUs (AMD EPYC).", "BoltzTraP2, band interpolation and Boltzmann transport, 2 runs (5 atoms, 8 bands): 11 s (87 irreducible k-points) and 11 s (210 irreducible k-points) on 4 vCPUs (AMD EPYC).", "Together these used 16 vCPU-minutes."]}}